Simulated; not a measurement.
{"formula": "BaVF4", "space_group": "Cmcm", "property": "magnetocrystalline anisotropy and orbital moments", "method": {"name": "r²SCAN with spin–orbit coupling, in the projected form, by second variation", "program": "dft", "known_error": "On insulators with first-row d³ or high-spin d⁵ ions in our tests, it missed the measured anisotropy by up to 0.35 meV per magnetic atom. On eight of those in the DFT code, second variation missed by up to 0.13 meV, which was half of that crystal's measured value, and gave the wrong sign for one with a tiny anisotropy. r²SCAN has no unique form for spins that can tilt. On 60 random magnets with small cells, in the DFT code but with older PAW data and coarser k-meshes, the spin–orbit part in its multicollinear form, which we trust less, differed from the projected form's by a median of 21%, and had the other sign for 6. In the projected form, second variation came within 10% of self-consistent runs for 56 of the 58 of those that had both."}, "notes": ["Spin–orbit coupling is added to the collinear state by second variation. In r²SCAN the spin moments within atomic spheres are V ±2.20 μB. This calculation leaves out the U, so its moments and gap differ from the ground state's. Without spin–orbit coupling, and on a rough k-mesh, the gap is about 2.2 eV.", "The anisotropy is for 0 K, and includes the dipolar energy. We haven't tested the orbital moments against measurements.", "The remaining notes are on the crystal's structure and ground state.", "In our tests on five chlorides and bromides, the gap in r²SCAN with a U was up to 1.5 eV too narrow. We have tested no fluoride, whose gap may be several eV too narrow.", "r²SCAN+U can choose the wrong magnetic order, or give one to a crystal that really has none."], "structure": {"cell": {"a": 4.235, "b": 14.64, "c": 5.887}, "sites": [["Ba", "4c", 0, 0.3518, 0.25], ["V", "4c", 0, 0.0956, 0.25], ["F", "4a", 0, 0, 0], ["F", "4c", 0, 0.5924, 0.25], ["F", "8f", 0, 0.1912, 0.5033]], "relaxed_in": "r²SCAN+U (U = 1 eV on V)", "starting_structure": "a calculated one from the Alexandria database"}, "values": {"anisotropy_constant_MJ_per_m3": 0.014, "anisotropy_energy_meV_per_magnetic_atom": 0.0079, "easy_axis": "[−0.41 1 0]", "hard_axis": "[1 0.03 0]", "direction_is_clear_of_the_known_error": false, "orbital_moments_μB": {"spins along [−0.41 1 0]": {"V": -0.025}, "spins along c": {"V": -0.025}}}, "ground_state": {"method": "r²SCAN+U", "program": "dft", "energy_above_hull_meV_per_atom": 21, "magnetic_order": "antiferromagnetic"}, "notes_on_the_results": {"notes": ["In the calculated order, spins are opposed in all of the V–V pairs at 4.06 Å and in all at 4.23 Å. The real crystal's pattern can be another.", "The easiest direction comes out as [−0.41 1 0]. Spins along c cost 0.0079 meV per magnetic atom more, and along [1 0.03 0], the hardest, 0.0164. The barrier between the first two is K = 0.0139 MJ/m³. K is less than semilocal functionals usually miss by in an insulator, so which direction is easier isn't settled. The order has less symmetry than the crystal, and this is for the domain whose spins are reversed by the shortest step along [1 −1 0] and kept by that along [110].", "In meV per magnetic atom, the energy along c less that along [−0.41 1 0] is made of +0.0099 from spin–orbit coupling in second variation and −0.0020 from the dipolar fields between the atoms (without a sample's shape). Half the change in each element's spin–orbit energy is Ba −0.0027, V +0.0125, F +0.0002. That splits what two elements cause together equally between them, and would add up to the first part if second order were exact.", "Orbital moments are means over a site's atoms, projected on orthogonalised (Löwdin) atomic orbitals, in second variation, and positive where parallel to the atom's spin.", "The dipolar part is summed over the spin density of the run without spin–orbit coupling. It leaves out each atom's field on itself, taking an atom to be all the points that lie nearest to it. With touching spheres as the atoms, it would be +0.0007 meV per magnetic atom, in place of −0.0020.", "In its projected form, r²SCAN sees the spin density only along the direction that is being tested, so a tilt of the spins away from that direction has no exchange field.", "The finest k-mesh has 192 points, with a smearing of 0.05 eV. The directions are compared by their free energies at that smearing. The PAW data and the cutoff, of 627 eV, are the defaults of the DFT code.", "The remaining notes are on the crystal's structure and ground state.", "The crystal lies 21 meV per atom above another structure of this formula, one built by analogy in space group Cmc2_1."]}, "run_times": {"this_property": ["r²SCAN single point (24 atoms, 24 k-points, spin-polarised): 39 s on 4 vCPUs (Intel Xeon).", "NumPy and SciPy, dipolar sum over the spin density: 24 s on 4 vCPUs (Intel Xeon).", "r²SCAN single point with force-theorem magnetic anisotropy, continued from the converged state, 2 runs (24 atoms, 24 k-points, spin-polarised): 2.9 min and 8.1 min (192-point k-mesh for the non-self-consistent bands) on 4 vCPUs (Intel Xeon).", "Together these used 48 vCPU-minutes."]}}